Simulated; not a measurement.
{"case": "O as an interstitial at the interface of NiSi(212) on Si(001)", "method": "The results below are calculated by density functional theory, and not measured. Each follows the name of its functional. The learned potential PET-MAD relaxed 324 starting structures. From its lowest, the roomiest holes and displacements of the best, r²SCAN in our DFT code (PAW, 500 eV, Gaussian smearing of 0.1 eV) relaxed 33 to 0.02 eV/Å on a shifted 3×3 k-mesh, and gave the listed sites' values on 6×6. The slab has a dipole correction. Its two ends are held, at the distance that PET-MAD's relaxation or else the clean cell gave, unless r²SCAN's stress across it was over 0.3 GPa and so reset that. HSE06, also in our DFT code, ran on the whole cell at r²SCAN's structures. Its value is its difference from r²SCAN on 4×4, added to r²SCAN's. Taking that on 3×3 instead moves the energies and shifts that are given by up to 0.01 eV. For 3 of HSE06's sites our DFT code warned that a state with a gap or unpaired electrons might lie lower, which wasn't pursued. Band edges are the bulk crystal's in the same functional, placed in the cell by the potential at its atoms. For the lower density, only each region's lowest site, and any undistorted rival of a distorted one, were relaxed again by r²SCAN in a wider cell, with spin where they had it and values on 3×3. The meshes leave a change of under about 0.03 eV between the densities unresolved. A site has spin only where a moment is given. Nothing has spin–orbit coupling.", "check_against_measurements": "This method failed its check against measurements: r²SCAN missed 14 segregation and partition energies at silicides and germanides by 0.46 eV (root mean square), against 0.28 eV for guessing zero, though nearly all of those rest on one study each and about half weren't at equilibrium. Its shifts at the lowest site missed 22 measured changes in the effective barrier, mostly at unknown densities of dopant, by 0.26 eV, against 0.29 eV for guessing no change, and had the right sign for only 11 of the 15 that were 0.1 eV or more. No measurement tested the segregation energy from the semiconductor's interior, which site is lowest, the barriers themselves, or any value in HSE06 or at the lower density.", "numerical_checks": "In 24 cases at contacts, r²SCAN single points in VASP came within 0.08 eV of our DFT code's for one segregation energy each and any shift, and a finer k-mesh moved those by up to 0.04 eV. A longer search found no lower site for that energy but for a form of Se in Si that only a dense sheet can take. A slab thinner by a fifth moved four dopants' energies at one contact by up to 0.07 eV from the semiconductor's interior and 0.13 eV from the metal's.", "limits": "This is one ordered interface at 0 K, with one dopant atom in each cell. It has no steps, dislocations, vacancies, clusters or second phases, which can dominate a real sample, and nothing tests whether so much of the dopant would dissolve.", "interface": "Calculated figures here are r²SCAN's, unless another method is named. NiSi (MnP type, space group Pnma, with a = 5.11, b = 3.35 and c = 5.57 Å before straining) is laid with its (212) face on Si(001), and its [−1 0 1] direction along the semiconductor's [1 −1 0]. The semiconductor has r²SCAN's own lattice, and the contact is strained to fit it, by +2.0% along that direction and +0.2% across it, with a shear strain of 2.2%. That leaves it under a mean tension of 3.0 GPa, which a relaxed film lacks. That stress lowers a dopant's energy inside the contact by about 0.09 eV for each 5 Å³ that it adds, and does the opposite for one that shrinks the crystal. This orientation was picked because it fits a small cell, and needn't be the one in which a real film grows. The Si ends in a plane of 3 Si (a whole one has 4), with 1 bond between those atoms. The next plane has 1 Ni, and the one over it 4 Ni and 4 Si. At the interface, 1 Ni lies off the contact's own sites, and is counted with it. The bonds from the semiconductor to the contact, up to 1.2 times the sum of the covalent radii, are 10 Si–Ni of 2.25 to 2.44 Å and 2 Si–Si of 2.50 to 2.63 Å. The slab has 29 Å of the semiconductor under 17 Å of the contact. The contact's far face is held on the strained crystal's sites, and is bare. Hydrogen closes every bond of the semiconductor's far face. The learned potential PET-MAD searched over where each crystal ends and how the two lie, with single atoms of Ni and Si added or removed, and r²SCAN relaxed 10 of its lowest structures. The lowest of those was taken. Short anneals with that potential then found no lower arrangement of the same atoms. The search may have missed a lower structure, and kept only abrupt ones, so any mixing or further reaction of the two crystals is left out. The structure wasn't compared with a measured one.", "definitions": "The segregation energy is that of the cell with O on the lowest site found at the interface, less that with it on the lowest found in one side's interior, both as an interstitial. It is negative where the dopant prefers the interface, which reaches from about 3.4 Å under the boundary to 3.8 Å over it. The boundary is the height at which Si, below, meets NiSi. The energies in sites count from that lowest site at the interface. Every cell is neutral and has one dopant, so in an interior too the dopants form a sheet. Its carriers can pass to the other side, 1 to 2 nm away, so that reference isn't a bulk crystal's at a set Fermi level. The shift is the doped cell's barrier for electrons less the clean cell's, from the electrostatic potential at the deep atoms of each side, so that it includes any band bending in the first 1 to 2 nm. The barrier for holes changes by as much the other way. A barrier lies between the Fermi level and a band edge of bulk Si, and is negative where the Fermi level is in that band. O was also tried in place of Ni or Si, with DFT only where the potential put that near the lowest. Sites that replace different atoms are compared at the chemical potentials that the crystals Si and NiSi set.", "warnings": ["In r²SCAN the fit leaves NiSi under a mean tension of 3.0 GPa, which can move a misfitting dopant's energy there by tenths of an eV from a relaxed film's.", "Some of these results are doubtful; see the notes after them."], "dopant_density_in_1e14_per_cm2": 1.69, "segregation_energy_eV": {"from the interior of Si": {"r2SCAN": -0.8, "HSE06": -0.74}, "from the interior of NiSi": {"r2SCAN": -3.25, "HSE06": -3.21}}, "electron_barrier_shift_eV": {"r2SCAN": -0.04, "HSE06": -0.05}, "lowest_site_at_the_interface": {"relaxed_in": "r2SCAN", "place": "the interface", "sort": "as an interstitial", "height_over_the_boundary_A": -0.7, "neighbours": "2 Si at 1.64 to 1.65 Å"}, "partition_energy_eV": {"inside NiSi less inside Si": {"r2SCAN": 2.44, "HSE06": 2.47}}, "barriers_eV": {"r2SCAN": {"clean": {"for electrons": 0.57, "for holes": 0.21}, "doped": {"for electrons": 0.53, "for holes": 0.25}}, "HSE06": {"clean": {"for electrons": 0.75, "for holes": 0.4}, "doped": {"for electrons": 0.7, "for holes": 0.45}}}, "at_a_lower_density_in_r2SCAN": {"dopant_density_in_1e14_per_cm2": 0.56, "segregation_energy_eV": {"from the interior of Si": -0.82, "from the interior of NiSi": -3.19}, "electron_barrier_shift_eV": -0.01, "neighbours_at_the_interface": "2 Si at 1.64 to 1.65 Å"}, "over_all_sorts_of_site_in_r2SCAN": {"lowest_sort": {"at the interface": "as an interstitial", "inside Si": "as an interstitial", "inside NiSi": "in place of Ni"}, "segregation_energy_eV": {"from the interior of Si": -0.8, "from the interior of NiSi": -2.25}, "electron_barrier_shift_eV": -0.04}, "sites": [{"relaxed_in": "r2SCAN", "place": "the interior of Si", "sort": "as an interstitial", "height_over_the_boundary_A": -14.3, "neighbours": "2 Si at 1.61 Å", "counts_as_the_interface": false, "energy_eV": {"r2SCAN": 0.8, "HSE06": 0.74}}, {"relaxed_in": "r2SCAN", "place": "the interior of Si", "sort": "as an interstitial", "height_over_the_boundary_A": -12.5, "neighbours": "2 Si at 1.62 to 1.63 Å", "counts_as_the_interface": false, "energy_eV": {"r2SCAN": 0.91}}, {"relaxed_in": "r2SCAN", "place": "the interface", "sort": "as an interstitial", "height_over_the_boundary_A": -1.5, "neighbours": "2 Si at 1.63 to 1.64 Å", "counts_as_the_interface": true, "energy_eV": {"r2SCAN": 0.18}, "electron_barrier_shift_eV": {"r2SCAN": -0.18}}, {"relaxed_in": "r2SCAN", "place": "the interface", "sort": "as an interstitial", "height_over_the_boundary_A": -1.5, "neighbours": "2 Si at 1.63 to 1.65 Å", "counts_as_the_interface": true, "energy_eV": {"r2SCAN": 0.36}, "electron_barrier_shift_eV": {"r2SCAN": -0.05}}, {"relaxed_in": "r2SCAN", "place": "the interface", "sort": "as an interstitial", "height_over_the_boundary_A": -1.3, "neighbours": "2 Si at 1.64 to 1.66 Å", "counts_as_the_interface": true, "energy_eV": {"r2SCAN": 0.28}, "electron_barrier_shift_eV": {"r2SCAN": 0.06}}, {"relaxed_in": "r2SCAN", "place": "the interface", "sort": "as an interstitial", "height_over_the_boundary_A": -0.7, "neighbours": "2 Si at 1.64 to 1.65 Å", "counts_as_the_interface": true, "energy_eV": {"r2SCAN": 0.0, "HSE06": 0.0}, "electron_barrier_shift_eV": {"r2SCAN": -0.04, "HSE06": -0.05}}, {"relaxed_in": "r2SCAN", "place": "the interior of NiSi", "sort": "as an interstitial", "height_over_the_boundary_A": 7.4, "neighbours": "2 Si at 1.66 to 1.71 Å and 1 Ni at 1.90 Å", "counts_as_the_interface": false, "energy_eV": {"r2SCAN": 3.25, "HSE06": 3.21}}, {"relaxed_in": "r2SCAN", "place": "the interior of NiSi", "sort": "in place of Ni", "height_over_the_boundary_A": 7.8, "neighbours": "3 Si at 1.74 to 1.79 Å", "replaces_atom": 132, "moved_off_that_site_A": 1.2, "counts_as_the_interface": false, "energy_eV": {"r2SCAN": 2.25}}, {"relaxed_in": "r2SCAN", "place": "the interior of NiSi", "sort": "in place of Ni", "height_over_the_boundary_A": 9.6, "neighbours": "3 Si at 1.75 to 1.80 Å", "replaces_atom": 138, "moved_off_that_site_A": 1.1, "counts_as_the_interface": false, "energy_eV": {"r2SCAN": 2.25}}, {"relaxed_in": "r2SCAN", "place": "the interior of NiSi", "sort": "as an interstitial", "height_over_the_boundary_A": 10.6, "neighbours": "1 Si at 1.64 Å and 3 Ni at 1.93 to 2.03 Å", "counts_as_the_interface": false, "energy_eV": {"r2SCAN": 3.27}}], "change_in_an_electrons_potential_energy": {"about": "In r²SCAN, with the dopant on that lowest site: the median over the other atoms in slices of 4 Å, against the deep atoms of Si.", "height_over_the_boundary_A": [-29, -26, -22, -18, -14, -10, -5, -2, 2, 6, 10, 14, 16], "eV": [0.0, 0.0, 0.0, 0.0, 0.0, 0.0, -0.01, 0.0, 0.03, 0.04, 0.04, 0.04, 0.04]}, "structures": {"about": "Cartesian positions in Å, both relaxed in r²SCAN. The doped one has the lowest site at the interface, and began from PET-MAD's relaxed structure. Atoms count from 1.", "cell": [[-7.6993, 0.0, 0.0], [-3.8496, -7.6993, 0.0], [0.0, 0.0, 59.5363]], "boundary_z": 36.39, "held_atoms": [1, 2, 9, 10, 17, 18, 25, 26, 33, 34, 35, 36, 37, 38, 39, 40, 161, 164, 165, 166, 169, 170, 171, 172, 173, 174, 175, 176], "clean": ["Si -7.377 -7.694 7.873", "Si -7.724 -5.769 9.159", "Si -1.946 -1.920 10.518", "Si -5.757 -7.696 11.877", "Si -7.681 -3.847 13.237", "Si -7.682 -1.923 14.598", "Si -5.757 -5.773 15.958", "Si -5.755 -3.849 17.320", "Si -11.227 -7.695 7.873", "Si -3.875 -5.770 9.158", "Si -5.796 -1.920 10.518", "Si -9.607 -7.695 11.877", "Si -3.832 -3.847 13.237", "Si -3.833 -1.923 14.598", "Si -9.607 -5.773 15.959", "Si -9.605 -3.849 17.320", "Si -3.527 -3.844 7.874", "Si -3.876 -1.919 9.159", "Si -9.645 -5.771 10.518", "Si -9.607 -3.846 11.877", "Si -7.681 -7.697 13.238", "Si -7.682 -5.772 14.598", "Si -1.907 -1.924 15.959", "Si -5.755 -7.698 17.319", "Si -7.377 -3.844 7.873", "Si -7.725 -1.919 9.159", "Si -5.795 -5.770 10.518", "Si -5.757 -3.846 11.877", "Si -11.531 -7.697 13.238", "Si -3.833 -5.772 14.598", "Si -5.757 -1.924 15.959", "Si -9.605 -7.698 17.319", "H -5.904 -7.695 7.668", "H -7.946 -7.692 6.501", "H -9.753 -7.694 7.671", "H -4.094 -7.695 6.500", "H -4.093 -3.845 6.500", "H -2.054 -3.844 7.674", "H -5.904 -3.844 7.670", "H -7.947 -3.843 6.502", "Si -11.530 -7.699 18.680", "Si -3.829 -5.776 20.042", "Si -5.753 -1.924 21.401", "Si -9.601 -7.703 22.767", "Si -3.828 -3.851 24.120", "Si -3.823 -1.931 25.486", "Si -9.600 -5.771 26.834", "Si -9.601 -3.866 28.220", "Si -7.690 -7.689 29.552", "Si -7.680 -7.699 18.680", "Si -7.679 -5.776 20.042", "Si -1.903 -1.926 21.402", "Si -5.751 -7.702 22.764", "Si -7.676 -3.851 24.122", "Si -7.679 -1.932 25.491", "Si -5.747 -5.774 26.849", "Si -5.742 -3.851 28.215", "Si -11.513 -7.702 29.552", "Si -7.680 -3.850 18.682", "Si -7.678 -1.925 20.040", "Si -5.753 -5.776 21.403", "Si -5.752 -3.849 22.760", "Si -11.527 -7.705 24.128", "Si -3.828 -5.774 25.480", "Si -5.748 -1.931 26.844", "Si -9.601 -7.695 28.184", "Si -3.824 -3.864 29.592", "Si -3.830 -3.850 18.681", "Si -3.828 -1.925 20.041", "Si -9.603 -5.778 21.404", "Si -9.601 -3.852 22.761", "Si -7.674 -7.702 24.127", "Si -7.671 -5.774 25.483", "Si -1.904 -1.935 26.858", "Si -5.752 -7.701 28.208", "Si -7.667 -3.858 29.573", "Si -7.673 -5.781 30.939", "Si -1.893 -1.842 32.259", "Si -1.921 -0.033 33.807", "Si -7.725 -3.847 34.862", "Si -7.108 -1.966 36.238", "Si -3.838 -5.808 30.947", "Si -5.738 -1.946 32.276", "Si -5.728 -0.011 33.618", "Si -3.830 -3.608 34.994", "Si -3.823 -1.906 30.912", "Si -9.602 -5.762 32.290", "Si -1.951 -3.760 33.565", "Si -3.908 -0.290 35.123", "Si -8.212 -5.750 36.138", "Si -7.661 -1.921 30.914", "Si -5.762 -5.854 32.329", "Si -5.729 -3.911 33.626", "Si -11.432 -7.674 35.041", "Si -10.569 -6.046 36.576", "Ni -6.897 -5.367 38.033", "Ni -3.077 -3.878 37.142", "Ni -7.942 -7.591 37.491", "Ni -8.204 -1.398 38.311", "Si -5.873 -1.203 38.273", "Si -8.507 -3.631 37.724", "Si -5.280 -4.060 37.338", "Si -2.670 -1.709 37.620", "Ni -2.820 -0.669 39.616", "Ni -10.648 -6.893 38.771", "Ni -4.331 -2.768 39.102", "Ni -8.155 -4.220 39.983", "Si -5.847 -4.345 39.821", "Si -8.397 -6.486 39.433", "Si -5.206 -6.786 38.836", "Si -2.708 -4.663 39.238", "Ni -2.733 -3.526 41.203", "Ni -6.566 -2.107 40.350", "Ni -4.191 -5.724 40.759", "Ni -8.012 -7.115 41.625", "Si -5.729 -7.259 41.431", "Si -4.363 -1.663 41.088", "Si -1.151 -1.999 40.525", "Si -10.225 -7.557 40.921", "Ni -6.477 -4.987 41.985", "Ni -7.895 -0.906 42.393", "Si -8.768 -4.878 42.161", "Si -6.260 -2.751 42.542", "Ni -4.678 -2.037 36.473", "Ni -10.320 -6.427 42.876", "Ni -4.034 -2.349 43.256", "Si -1.755 -2.447 43.057", "Si -4.245 -4.582 42.702", "Ni -6.358 -1.612 44.496", "Ni -2.521 -0.196 43.626", "Ni -7.794 -3.798 44.019", "Ni -3.928 -5.229 44.879", "Si -9.342 -5.340 44.708", "Si -4.144 -7.473 44.362", "Si -4.798 -0.085 43.807", "Si -6.154 -5.657 44.156", "Ni -6.238 -4.529 46.114", "Ni -2.401 -3.083 45.249", "Ni -7.674 -6.712 45.652", "Ni -7.664 -0.444 46.541", "Si -5.388 -0.549 46.372", "Si -7.871 -2.681 45.988", "Si -4.686 -2.970 45.441", "Si -2.190 -0.852 45.811", "Ni -6.103 -7.425 47.774", "Ni -9.992 -5.993 46.878", "Ni -3.708 -1.890 47.295", "Ni -7.546 -3.368 48.157", "Si -5.256 -3.448 47.947", "Si -7.769 -5.586 47.597", "Si -4.566 -5.883 47.070", "Si -2.070 -3.748 47.424", "Ni -2.148 -2.631 49.382", "Ni -6.016 -1.234 48.583", "Ni -3.585 -4.796 48.889", "Ni -7.429 -6.209 49.739", "Si -5.136 -6.325 49.672", "Si -3.794 -0.761 49.282", "Si -0.596 -1.090 48.730", "Si -9.651 -6.663 49.068", "Ni -9.743 -5.500 51.006", "Ni -5.883 -4.088 50.078", "Ni -11.156 -7.694 50.548", "Ni -3.463 -1.415 51.402", "Si -1.179 -1.526 51.226", "Si -3.678 -3.651 50.865", "Si -8.166 -3.949 50.406", "Si -5.636 -1.890 50.810", "Ni -5.782 -0.709 52.641", "Ni -5.796 -6.973 51.775", "Ni -7.215 -2.888 52.171", "Ni -3.351 -4.323 53.036", "Si -8.767 -4.435 52.861", "Si -3.566 -6.560 52.499", "Si -8.080 -6.862 51.951", "Si -5.581 -4.737 52.312"], "doped": ["Si -7.377 -7.694 7.739", "Si -7.724 -5.769 9.026", "Si -1.948 -1.929 10.386", "Si -5.763 -7.706 11.747", "Si -7.689 -3.864 13.108", "Si -7.694 -1.942 14.470", "Si -5.770 -5.799 15.832", "Si -5.772 -3.877 17.195", "Si -11.227 -7.695 7.739", "Si -3.875 -5.770 9.025", "Si -5.797 -1.929 10.386", "Si -9.613 -7.706 11.747", "Si -3.839 -3.864 13.108", "Si -3.844 -1.942 14.471", "Si -9.619 -5.799 15.832", "Si -9.622 -3.877 17.194", "Si -3.527 -3.844 7.740", "Si -3.876 -1.919 9.025", "Si -9.646 -5.779 10.386", "Si -9.613 -3.856 11.746", "Si -7.689 -7.714 13.109", "Si -7.694 -5.791 14.470", "Si -1.920 -1.949 15.833", "Si -5.772 -7.726 17.194", "Si -7.377 -3.844 7.740", "Si -7.725 -1.919 9.026", "Si -5.796 -5.779 10.386", "Si -5.763 -3.856 11.747", "Si -11.538 -7.714 13.108", "Si -3.844 -5.791 14.470", "Si -5.770 -1.949 15.833", "Si -9.622 -7.726 17.194", "H -5.904 -7.695 7.535", "H -7.946 -7.692 6.367", "H -9.753 -7.694 7.538", "H -4.094 -7.695 6.367", "H -4.093 -3.845 6.367", "H -2.054 -3.844 7.540", "H -5.904 -3.844 7.537", "H -7.947 -3.843 6.368", "Si -11.548 -7.733 18.557", "Si -3.851 -5.812 19.921", "Si -5.777 -1.969 21.278", "Si -9.629 -7.750 22.645", "Si -3.855 -3.902 24.004", "Si -3.855 -1.984 25.373", "Si -9.631 -5.838 26.713", "Si -9.635 -3.937 28.099", "Si -7.723 -7.745 29.455", "Si -7.698 -7.734 18.557", "Si -7.700 -5.812 19.920", "Si -1.926 -1.971 21.279", "Si -5.778 -7.749 22.642", "Si -7.704 -3.901 24.007", "Si -7.711 -1.983 25.379", "Si -5.783 -5.843 26.724", "Si -5.789 -3.924 28.088", "Si -11.548 -7.770 29.450", "Si -7.698 -3.886 18.557", "Si -7.700 -1.962 19.916", "Si -5.777 -5.819 21.283", "Si -5.780 -3.893 22.643", "Si -11.556 -7.758 24.008", "Si -3.859 -5.831 25.360", "Si -5.781 -1.989 26.735", "Si -9.633 -7.752 28.080", "Si -3.870 -3.956 29.451", "Si -3.848 -3.885 18.557", "Si -3.850 -1.962 19.917", "Si -9.626 -5.821 21.284", "Si -9.628 -3.896 22.644", "Si -7.703 -7.759 24.004", "Si -7.704 -5.834 25.359", "Si -1.938 -1.994 26.749", "Si -5.787 -7.759 28.102", "Si -7.707 -3.935 29.461", "Si -7.712 -5.836 30.862", "Si -1.962 -1.967 32.108", "Si -2.038 -0.178 33.635", "Si -7.723 -3.877 34.766", "Si -7.124 -2.046 36.203", "Si -3.881 -5.875 30.846", "Si -5.756 -2.051 32.141", "Si -5.757 -0.121 33.468", "Si -3.847 -3.510 34.961", "Si -3.869 -2.006 30.754", "Si -9.658 -5.827 32.208", "Si -1.986 -3.825 33.506", "Si -3.987 -0.319 35.038", "Si -8.084 -5.745 36.097", "Si -7.700 -2.000 30.800", "Si -5.791 -5.924 32.253", "Si -5.714 -3.967 33.557", "Si -11.536 -7.947 34.775", "Si -10.405 -5.899 36.725", "Ni -6.875 -5.350 38.028", "Ni -3.072 -3.773 37.133", "Ni -8.035 -7.546 37.470", "Ni -8.210 -1.331 38.266", "Si -5.904 -1.183 38.244", "Si -8.504 -3.593 37.708", "Si -5.259 -4.041 37.323", "Si -2.700 -1.613 37.605", "Ni -2.823 -0.598 39.601", "Ni -10.604 -6.864 38.800", "Ni -4.335 -2.714 39.092", "Ni -8.150 -4.173 39.962", "Si -5.843 -4.300 39.813", "Si -8.373 -6.443 39.452", "Si -5.165 -6.741 38.850", "Si -2.718 -4.607 39.221", "Ni -2.718 -3.489 41.197", "Ni -6.567 -2.056 40.329", "Ni -4.175 -5.675 40.759", "Ni -7.991 -7.083 41.638", "Si -5.710 -7.217 41.431", "Si -4.353 -1.622 41.078", "Si -1.153 -1.950 40.496", "Si -10.201 -7.521 40.942", "Ni -6.467 -4.949 41.982", "Ni -7.887 -0.877 42.388", "Si -8.757 -4.843 42.151", "Si -6.255 -2.712 42.529", "Ni -4.723 -2.000 36.445", "Ni -10.312 -6.388 42.879", "Ni -4.029 -2.312 43.247", "Si -1.748 -2.417 43.048", "Si -4.234 -4.543 42.704", "Ni -6.351 -1.585 44.494", "Ni -2.508 -0.169 43.626", "Ni -7.785 -3.767 44.011", "Ni -3.920 -5.204 44.878", "Si -9.331 -5.308 44.711", "Si -4.135 -7.447 44.359", "Si -4.790 -0.054 43.811", "Si -6.147 -5.629 44.151", "Ni -6.230 -4.507 46.111", "Ni -2.396 -3.055 45.242", "Ni -7.665 -6.686 45.651", "Ni -7.657 -0.422 46.539", "Si -5.379 -0.527 46.371", "Si -7.863 -2.659 45.986", "Si -4.680 -2.947 45.435", "Si -2.184 -0.828 45.809", "Ni -6.098 -7.409 47.773", "Ni -9.986 -5.974 46.879", "Ni -3.703 -1.875 47.293", "Ni -7.543 -3.351 48.154", "Si -5.251 -3.432 47.947", "Si -7.762 -5.569 47.600", "Si -4.562 -5.866 47.067", "Si -2.066 -3.730 47.419", "Ni -2.147 -2.622 49.382", "Ni -6.013 -1.221 48.580", "Ni -3.582 -4.785 48.887", "Ni -7.425 -6.202 49.740", "Si -5.131 -6.316 49.674", "Si -3.789 -0.752 49.283", "Si -0.593 -1.079 48.727", "Si -9.648 -6.653 49.066", "Ni -9.743 -5.500 51.006", "Ni -5.883 -4.082 50.077", "Ni -11.154 -7.691 50.548", "Ni -3.463 -1.415 51.402", "Si -1.179 -1.526 51.226", "Si -3.678 -3.651 50.865", "Si -8.166 -3.945 50.403", "Si -5.637 -1.884 50.807", "Ni -5.782 -0.709 52.641", "Ni -5.796 -6.973 51.775", "Ni -7.215 -2.888 52.171", "Ni -3.351 -4.323 53.036", "Si -8.767 -4.435 52.861", "Si -3.566 -6.560 52.499", "Si -8.080 -6.862 51.951", "Si -5.581 -4.737 52.312", "O -11.459 -6.550 35.643"]}, "notes_on_the_results": {"warnings": ["Inside NiSi, r²SCAN puts O 0.99 eV lower in place of Ni, so the main value from there isn't counted from its lowest site."]}, "run_times": ["r²SCAN relaxation in our DFT code, 41 runs (176 to 177 atoms): 192 to 846 s each on 16 vCPUs (AMD EPYC, Intel Xeon).", "search of the dopant's sites with the learned potential PET-MAD (176 atoms): 876 s on 16 vCPUs (AMD EPYC).", "r²SCAN single point in our DFT code, 23 runs (2 to 177 atoms): 3 to 1,197 s each on 16 vCPUs (AMD EPYC).", "HSE06 single point in our DFT code, 4 runs (176 to 177 atoms): 683 to 1,401 s each on 60 vCPUs (AMD EPYC, Intel Xeon).", "HSE06 single point in our DFT code, 4 runs (176 to 177 atoms): 331 to 549 s each on 32 vCPUs (AMD EPYC).", "run in our DFT code that needed a larger machine, 4 runs (528 to 529 atoms): 556 to 1,006 s each on 32 vCPUs (AMD EPYC, Intel Xeon).", "r²SCAN relaxation in our DFT code, 4 runs (528 to 529 atoms): 625 to 962 s each on 60 vCPUs (Intel Xeon).", "r²SCAN single point in our DFT code, 4 runs (528 to 529 atoms): 433 to 963 s each on 60 vCPUs (Intel Xeon).", "r²SCAN band edges of a bulk crystal in our DFT code, 2 runs (2 atoms): 5 s each on 16 vCPUs (AMD EPYC).", "HSE06 band edges of a bulk crystal in our DFT code (2 atoms): 7 s on 16 vCPUs (AMD EPYC)."]}